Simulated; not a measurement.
{"property": "adsorption energy", "adsorbate": "tBuOH", "adsorbate_name": "tert-butanol", "adsorbate_formula": "C4H10O", "surface": "bare Mo(110)", "series": ["Adsorption of water and the alcohols, ROH, on bare Mo(110), changing the group R", "Adsorption of tBuOH on the close-packed faces of bare metals, changing the metal", "Adsorption of tBuOH on the metals, nitrides and oxides that meet in selective deposition, changing the surface"], "definition": "The energy of the slab with one adsorbate, less those of the relaxed clean slab and the free adsorbate, so that a negative one means binding. It has no zero-point, thermal or spin–orbit term.", "method": "Plane-wave PAW DFT, with a dipole correction and Gaussian smearing of 0.2 eV, extrapolated to none. r²SCAN+rVV10 relaxed the slabs at a cutoff of 570 eV with a Γ-centred 3×3 mesh. rev-vdW-DF2 and vdW-DF2 each relaxed the lowest structure and its references again, with no search of its own (so a looser form may be lower in it) and with the slab scaled to its own lattice, at 510 eV (570 for vdW-DF2). The free adsorbate is in a box, at Γ with 0.01 eV of smearing, relaxed from a conformer that the learned potential OrbMol chose. The DFT code's cutoffs are the middle of a smooth edge, and its single points have its search for lower electronic states. The slab's runs have no spin.", "slab": "The slab was cut from the bulk crystal, with 4 atomic layers. The lowest 2 are held at the bulk's places. Its cell has 64 Mo, and one adsorbate on one side, which is 0.89 per nm².", "search": "The learned potential PET-MAD with D3 and another learned potential proposed poses from 240 starts and 48 further moves. DFT took a few steps in 10 trials, and went on to relax 4. The search was for the whole molecule, and didn't look for its reactions, whose products may lie much lower. Starts were put in contact, so a barrier may lie between the gas and a structure here.", "known_errors": "Against 16 measured energies of NH₃ and small organic molecules on Cu, Ag, Au and Pt, r²SCAN+rVV10 failed our check. It missed them by 0.22 eV on average (31% of their mean), always binding too strongly, and changes between like cases by 0.22 eV (42%). The other methods' errors in the energies were 11% in rev-vdW-DF2, 34% in vdW-DF2 and 55% in RPBE (4 cases). Against the RPA on its own structures, on Cu, Ru, Mo and TiN, r²SCAN+rVV10 bound molecules more strongly by 0.42 eV on average (44%, in 38 cases), and atoms and radicals by 0.45 eV (12%, in 17). rev-vdW-DF2 did so by 21% and 13%. In 70 random cases, two searches that were at least as thorough as this one differed by over 0.05 eV in five (by up to 1.2 eV, or about 50%), and in a sixth only one of them found a minimum with the molecule whole. So a lower structure is missed in a few per cent or more. In 25 cases, 1.3 to 2 times the area moved the energy by 0.02 eV on average (1%), and 0.19 at most. On ten metallic faces two more held layers moved CO's and O's energies by 0.06 eV on average (2%), and by 0.13 at most.", "adsorption_energy_eV": {"r²SCAN+rVV10": -1.21, "rev-vdW-DF2": -1.03, "vdW-DF2": -0.72}, "agreement": "The 3 functionals agree on the sign. They span 0.49 eV, or 40% of r²SCAN+rVV10's value.", "log10_of_the_desorption_rate_per_s": {"about": "Only an estimate, which takes the binding energy for the barrier. Its prefactor of 1e16 per second is assumed, and could be off by two or three powers of ten. Each 0.1 eV of error in the energy is about another, and r²SCAN+rVV10 mostly binds too strongly, so the true rate is probably higher, and may lie outside the range. A reaction may come first.", "150 °C": {"r²SCAN+rVV10": 2, "range_over_the_functionals": [2, 7]}, "300 °C": {"r²SCAN+rVV10": 5, "range_over_the_functionals": [5, 10]}}, "in_r²SCAN+rVV10": {"geometry": {"about": "A bond here is a distance within 0.4 Å of the sum of two covalent radii, or 0.3 Å with H.", "binding": "Its O is bonded to 2 Mo of the surface.", "bonds_to_the_surface": {"adsorbate O (which had bonds to 1 C and 1 H) to surface Mo": {"ang": [2.36, 2.4], "bond_index_ICOBI": [0.2, 0.18]}}, "height_of_its_lowest_O_over_the_outermost_Mo_ang": 1.98, "its_most_changed_bonds_free_and_adsorbed_ang": {"C–O": [[1.438, 1.509]], "O–H": [[0.962, 0.979]], "C–C": [[1.525, 1.514], [1.519, 1.509], [1.525, 1.516]]}, "angles_free_and_adsorbed_deg": {"at its bonded O": [[107.7], [108.1]]}, "largest_move_in_the_slab_but_for_H_ang": {"Mo": 0.08}, "shortest_distance_to_its_periodic_images_ang": 6.73}, "parts_of_the_energy_eV": {"straining_the_slab": 0.09, "straining_the_adsorbate": 0.11, "joining_the_two_in_those_shapes": -1.41}, "rVV10's_term_within_the_whole_eV": -0.47, "bader_charges_e": {"net_on_the_adsorbate's_atoms": -0.08, "at_its_closest_bonds_before_and_after": {"adsorbate O (which had bonds to 1 C and 1 H)": [-1.11, -1.17], "surface Mo": [-0.07, 0.1]}}, "dipole_of_the_free_adsorbate_debye": 1.57, "work_function_clean_and_covered_eV": [4.74, 3.57], "d_band_centre_of_the_clean_site_from_the_fermi_level_eV": {"Mo": -0.22}, "other_relaxed_structures": [{"binding": "Its O is bonded to 1 Mo of the surface.", "closest_bonds": ["adsorbate O (which had bonds to 1 C and 1 H) to surface Mo, 2.24 Å"], "energy_from_the_same_zero_eV": -1.14}, {"binding": "Its H is near enough to the surface's Mo for a long or partial bond.", "closest_bonds": ["adsorbate H (which had bonds to 1 C) to surface Mo, 2.32 Å"], "energy_from_the_same_zero_eV": -0.48}], "structure": {"about": "In Å, from the slab's nearest atom, with z along the outward normal.", "cell_ang": [[10.891, 0.0, 0.0], [-3.63, 10.268, 0.0], [0.0, 0.0, 28.0]], "adsorbate": ["C 1.01 -2.08 3.01", "C 1.30 -0.63 3.28", "C 2.67 -0.42 3.90", "C 0.18 0.04 4.06", "O 1.33 0.06 1.94", "H 0.94 -2.64 3.94", "H 1.81 -2.54 2.41", "H 0.04 -2.19 2.49", "H 3.44 -0.84 3.26", "H 2.87 0.65 4.04", "H 2.71 -0.91 4.87", "H 0.38 1.10 4.21", "H -0.77 -0.07 3.54", "H 0.09 -0.43 5.05", "H 1.25 1.03 2.09"], "nearest_atoms_of_the_slab": ["Mo 0.00 0.00 0.00", "Mo 2.75 -0.09 0.01", "Mo 0.92 -2.64 -0.06", "Mo 1.85 2.59 -0.10", "Mo 3.66 -2.62 -0.06", "Mo -1.82 -2.61 -0.05", "Mo -0.88 2.54 -0.04", "Mo 1.85 -5.20 -0.05", "Mo 5.44 -0.04 -0.04", "Mo -0.90 -5.19 -0.04"]}}, "as_the_other_functionals_relaxed_it": {"rev-vdW-DF2": {"lattice_longer_by_percent": 0.1, "bond_from_its_O_to_Mo_ang": 2.36}, "vdW-DF2": {"lattice_longer_by_percent": 2.7, "bond_from_its_O_to_Mo_ang": 2.51}}, "orbital_levels_from_the_vacuum_eV": {"about": "An empty level within 1.2 eV of the vacuum is left out.", "r²SCAN+rVV10": {"free_adsorbate": {"highest_filled": -6.47}}}, "runs_below": "They are those on the slab with its adsorbate, and any that ran out of memory. The references' had like inputs, and are left out with their warnings. The first steps were stopped after six on purpose, which the DFT code can call a failure.", "run_times": ["relaxations with a learned potential, and not DFT (79 atoms): 19 s on one shared H100.", "search for poses with the learned potential PET-MAD-S 1.6.0 and D3 (79 atoms): 885 s on 16 vCPUs (AMD EPYC).", "r²SCAN+rVV10 first steps from several poses in the DFT code, 3 runs (79 atoms): 1,588 to 2,818 s each on 8 vCPUs (AMD EPYC, Intel Xeon).", "r²SCAN+rVV10 relaxation, 5 runs (79 atoms): 187 to 6,143 s each on 8 vCPUs (AMD EPYC, Intel Xeon).", "run in the DFT code that needed more memory, 2 runs: 310 to 834 s each on 8 vCPUs (AMD EPYC, Intel Xeon).", "r²SCAN+rVV10 single point (79 atoms): 432 s on 16 vCPUs (AMD EPYC).", "r²SCAN+rVV10 single point, 2 runs (79 atoms): 399 to 1,070 s each on 8 vCPUs (AMD EPYC, Intel Xeon).", "rev-vdW-DF2 relaxation (79 atoms): 1,135 s on 8 vCPUs (AMD EPYC).", "rev-vdW-DF2 single point (79 atoms): 207 s on 8 vCPUs (Intel Xeon).", "vdW-DF2 relaxation (79 atoms): 2,966 s on 8 vCPUs (Intel Xeon).", "vdW-DF2 single point (79 atoms): 64 s on 16 vCPUs (AMD EPYC)."]}